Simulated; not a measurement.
{"formula": "CaLaNi4In2", "space_group": "Pmm2", "property": "optical response and colour of a metal", "method": {"name": "r²SCAN", "program": "dft", "known_error": "In our tests on 21 metals, its reflectance near 633 nm missed the measured one by 4 percentage points in the median, but by 19 to 28 in copper, TiN and AuAl₂, and in an earlier test by 38 in VN."}, "notes": ["The spectrum is that of independent particles, without local fields or spin–orbit coupling. The free electrons' damping isn't calculated, but taken as 0.1 eV. The transitions between bands are smeared by 0.1 eV, and their lifetimes, which would smooth peaks and dips, are left out.", "A reflectance is a flat surface's at normal incidence, and the colour is that of its mirror reflection in daylight. They and ε are means over polarisations. The film is free-standing and has that mean ε, and the sunlight is AM1.5G. The sphere is far smaller than the wavelength, and a value for a range is a mean over photon energy.", "r²SCAN misplaces the f levels of La, so the transitions from or to them are unreliable.", "The lowest plasmon is taken as the first energy at which ε₁ rises through zero with an ε₂ under 2, or under 5 if that zero is sharp. The strongest peak of energy loss can lie far higher. Over 8 eV ε₁ often grazes zero, so the plasmon can be many eV wide, and another zero could have counted. Its energy hasn't been tested against measurement."], "values": {"unscreened_plasma_energy_of_free_electrons_eV": 3.69, "least_unscreened_plasma_energy_over_polarisations_eV": 3.54, "polarisation_of_plasmon_and_onset": "none, as they are those of the mean ε", "lowest_plasmon_eV": 12.02, "interband_onset_eV": null, "reflectance_percent": {"450 nm": 53, "550 nm": 53, "633 nm": 57, "650 nm": 58}, "permittivity_at_633_nm": {"ε1": -4.8, "ε2": 16}, "interband_ε2": {"0.5 eV": 70, "0.75 eV": 59, "1 eV": 37, "1.25 eV": 28, "1.5 eV": 21, "2 eV": 15, "3 eV": 11, "5 eV": 5.6}, "plasmonic_quality_−ε1/ε2_at_633_nm": 0.31, "colour_CIELAB": {"L*": 78, "a*": 2, "b*": 1, "C*": 2}, "sunlight_absorbed_by_an_opaque_piece_percent": 39, "daylight_through_a_10_nm_film_percent": 29, "width_of_hyperbolic_range_eV": 0.0, "absorption_of_a_small_sphere_in_water_um2_per_um3": {"400 to 700 nm": 19, "700 to 1350 nm": 5.5}, "mean_interband_ε2_from_800_to_2500_nm": 41}, "structure": {"cell": {"a": 4.065, "b": 5.183, "c": 7.085}, "sites": [["Ca", "1a", 0, 0, 0], ["La", "1b", 0, 0.5, 0.4423], ["Ni", "1a", 0, 0, 0.6144], ["Ni", "1b", 0, 0.5, 0.8141], ["Ni", "2h", 0.5, 0.2453, 0.7151], ["In", "1c", 0.5, 0, 0.374], ["In", "1d", 0.5, 0.5, 0.0461]], "relaxed_in": "r²SCAN", "starting_structure": "a calculated one from the Open Quantum Materials Database"}, "ground_state": {"method": "r²SCAN", "program": "dft", "energy_above_hull_meV_per_atom": 33, "magnetic_order": "none"}, "notes_on_the_results": {"notes": ["The free electrons' plasma energy is 3.69 eV (3.7 along a, 3.8 along b and 3.5 along c). With the transitions between bands, the lowest plasmon lies at 12.02 eV, where the mean ε₁ rises through zero and ε₂, with the free electrons' part, is 0.89.", "The mean ε₂ of the transitions between bands is already over 1 at 0.3 eV, the lowest energy that is looked at, so no onset is given. A clear window, in which it stays under 1 just above the plasmon, is looked for only where the plasmon lies under 5 eV.", "At 633 nm, depending on the polarisation, it reflects 59% along a, 56% along b and 55% along c, a contrast of 3 points by the unrounded values.", "The absorption of a small sphere of it in water has no strong, clear peak between 0.5 and 5 eV, but rises to 94 μm² per μm³ by 5 eV. The sphere's plasmon needs ε₁ near −3.5 and a small ε₂."]}, "run_times": {"this_property": ["r²SCAN single point with independent-particle optics (8 atoms, 378 k-points, 189-point k-mesh for the optics, 142 bands, k·p interpolation between the k-points): 2.4 min on 4 vCPUs (AMD EPYC)."]}}